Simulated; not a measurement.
{"formula": "In2(C2O4)3·6H2O", "space_group": "P2_1/c", "property": "relaxed structure and formation energy", "method": {"name": "r²SCAN+rVV10", "program": "dft", "known_error": "On molecular and organic crystals with hydrogen in our tests, none with a Hubbard U, it put 14 formation energies 0.1 eV per atom below their measured enthalpies, and made volumes 5% too small, on average. Its competing phases and elements may have used any of our builds. Put on one zero, their energies agreed within 0.13 meV per atom in nine of ten, but about one magnetic run in fifty ended in another state."}, "notes": ["The hull is built from a list of measured and predicted phases of these elements, in the same method. Most of those were relaxed by a learned potential and then loosely by DFT, which in a few left the potential's cell as it was.", "The formation energy leaves out zero-point energy, which matters with so much hydrogen.", "A label such as H1 counts that element's sites, in the structure's order.", "The formation energy is relative to fcc In, H₂ molecules, graphite and O₂ molecules.", "Our list of phases has no other structure of this formula, so none was compared.", "The gap in r²SCAN+rVV10 is typically 20 to 30% too narrow, by our tests."], "values": {"formation_energy_eV_per_atom": -1.241, "energy_above_hull_meV_per_atom": 24, "cohesive_energy_eV_per_atom": 4.68, "band_gap_eV": 4.14, "gap_is_direct": false, "least_direct_gap_eV": 4.19, "density_g_per_cm3": 2.79, "volume_Å3_per_atom": 9.44, "magnetic_order": "none", "dimensions_of_bonding": 2, "is_polar": false, "nearest_neighbours_Å": {"H–O": 0.97, "C–O": 1.24, "In–O": 2.17}, "neighbours": {"In": "7 O at 2.17 to 2.27 Å [InO₇ pentagonal bipyramid]", "H1, H2, H3 and H4": "1 O at 0.99 to 1.01 Å, facing 1 O at 1.59 to 1.71 Å (O–H···O 166 to 176°)", "H5": "1 O at 0.97 Å, facing 1 O at 2.01 Å (O–H···O 145°)", "H6": "1 O at 0.98 Å, facing 1 O at 1.78 Å (O–H···O 171°)", "C1, C2 and C3": "2 O at 1.24 to 1.27 Å (125 to 127° apart) and 1 C at 1.53 to 1.55 Å", "O1, O3, O5, O7 and O8": "1 C at 1.25 to 1.27 Å and 1 In at 2.22 to 2.27 Å (C–O–In 115 to 128°)", "O2": "1 C at 1.24 Å", "O4 and O6": "2 H at 0.99 to 1.01 Å (105 to 109° apart) and 1 In at 2.17 to 2.18 Å", "O9": "2 H at 0.97 and 0.98 Å (108° apart)"}, "lowest_mixture_of_other_formulas": [{"formula": "In(OH)3", "space_group": "R-3", "share_of_atoms": 0.368, "formation_energy_eV_per_atom": -1.411, "structure_is_from": "the Materials Project"}, {"formula": "CO2", "space_group": "Pa-3", "share_of_atoms": 0.355, "formation_energy_eV_per_atom": -1.384, "structure_is_from": "the Materials Project"}, {"formula": "H2O", "space_group": "R-3", "share_of_atoms": 0.237, "formation_energy_eV_per_atom": -1.067, "structure_is_from": "the Materials Project"}, {"formula": "C", "share_of_atoms": 0.04}], "energy_above_that_mixture_meV_per_atom": 24}, "structure": {"cell": {"a": 10.247, "b": 6.369, "c": 11.061, "beta": 96.48}, "sites": [["In", "4e", 0.2379, 0.1447, 0.0283], ["H", "4e", 0.0936, 0.7055, 0.547], ["H", "4e", 0.1376, 0.6271, 0.6807], ["H", "4e", 0.2298, 0.5284, 0.919], ["H", "4e", 0.3763, 0.0698, 0.4211], ["H", "4e", 0.4137, 0.5839, 0.1102], ["H", "4e", 0.5094, 0.6593, 0.2238], ["C", "4e", 0.0126, 0.16, 0.6508], ["C", "4e", 0.1309, 0.1682, 0.7507], ["C", "4e", 0.4723, 0.5593, 0.4425], ["O", "4e", 0.0372, 0.2159, 0.546], ["O", "4e", 0.0965, 0.6035, 0.8222], ["O", "4e", 0.1094, 0.1064, 0.854], ["O", "4e", 0.1698, 0.6478, 0.6002], ["O", "4e", 0.2363, 0.2392, 0.72], ["O", "4e", 0.2998, 0.048, 0.4701], ["O", "4e", 0.351, 0.5604, 0.4149], ["O", "4e", 0.4454, 0.1495, 0.1163], ["O", "4e", 0.497, 0.652, 0.1349]], "relaxed_in": "r²SCAN+rVV10", "before_relaxation": {"source": "a calculated one from the Materials Project", "space_group": "P2_1/c", "cell": {"a": 10.286, "b": 6.87, "c": 11.215, "beta": 96.12}, "sites": [["In", "4e", 0.2383, 0.1539, 0.0261], ["H", "4e", 0.0978, 0.6893, 0.5412], ["H", "4e", 0.1439, 0.6218, 0.6756], ["H", "4e", 0.2375, 0.5241, 0.9185], ["H", "4e", 0.3829, 0.0792, 0.4153], ["H", "4e", 0.4094, 0.584, 0.087], ["H", "4e", 0.485, 0.651, 0.2137], ["C", "4e", 0.0081, 0.1662, 0.6522], ["C", "4e", 0.1283, 0.1758, 0.749], ["C", "4e", 0.4721, 0.5544, 0.4427], ["O", "4e", 0.0312, 0.2223, 0.5475], ["O", "4e", 0.1008, 0.6095, 0.8203], ["O", "4e", 0.1094, 0.1195, 0.8531], ["O", "4e", 0.1731, 0.6301, 0.5934], ["O", "4e", 0.2342, 0.242, 0.7168], ["O", "4e", 0.3062, 0.0539, 0.4663], ["O", "4e", 0.3511, 0.5429, 0.4113], ["O", "4e", 0.4481, 0.1499, 0.1139], ["O", "4e", 0.487, 0.6515, 0.126]]}}, "notes_on_the_results": {"notes": ["DFT reaches this structure both by itself and after a learned potential has taken the relaxation's first steps. No distortion of lower symmetry was looked for, except any that an order of spins or orbitals brings, so the crystal may be unstable against one.", "The strongest bonds, judged by their lengths, form layers and separate H₂O groups, and the shortest contact between those is H–O at 1.59 Å. Between atoms other than H it is O–O at 2.58 Å.", "The relaxed crystal is itself among the listed phases, one from the Materials Project, and the Materials Project or the COD lists a sample in its space group.", "No moments survive from a start with parallel spins.", "The band gap is indirect, from the zone-boundary point k = (0, 0.5, 0.5) to the zone-boundary point k = (0.5, 0, 0). The least direct gap lies at the zone-boundary point k = (0.5, 0, 0). Here k is in the reciprocal axes of the conventional cell."]}, "run_times": {"relaxation_and_ground_state": ["The learned potential PET-MAD, first guess at the structure, which DFT may not use (76 atoms): 30 s on 4 vCPUs (AMD EPYC).", "r²SCAN+rVV10 single point, 2 runs (76 atoms, 12 k-points, spin-polarised): 15 to 21 s each on 16 vCPUs (AMD EPYC).", "r²SCAN+rVV10 relaxation, 4 runs (76 atoms): from 9 s (12 k-points, 2 steps) to 28 s (12 k-points, 10 steps) on 16 vCPUs (AMD EPYC), summing to 72 s.", "r²SCAN+rVV10 single point with band energies, 2 runs (76 atoms, 12 k-points): 18 s (bands at 21 k-points) and 34 s (bands at 46 k-points) on 16 vCPUs (AMD EPYC).", "Together these used 45 vCPU-minutes."]}}